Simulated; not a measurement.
{"formula": "CdC10N2H8Br2", "space_group": "Cmmm", "property": "band gap", "method": {"name": "HSE06, without phonons or spin–orbit coupling, but for the values that name the coupling", "program": "dft", "known_error": "In our tests on 150 semiconductors to which it gave 1 to 4 eV, HSE06 missed the measured gap by 0.3 eV on average, and was up to about 1 eV too narrow in ionic ones."}, "notes": ["Coordinates of k are in the reciprocal axes of the conventional cell."], "values": {"band_gap_eV": 3.04, "gap_type": "indirect", "valence_top_at": "zone-boundary point k = (0, 1, 0)", "conduction_bottom_at": "zone-boundary point k = (0, 1, 0.5)", "least_direct_gap_eV": 3.48, "least_direct_gap_at": "zone-boundary point k = (0, 0, 0.5)", "band_gap_with_spin_orbit_eV": 3.0}, "structure": {"cell": {"a": 11.742, "b": 12.521, "c": 3.831}, "sites": [["N", "4g", 0.1985, 0, 0], ["H", "8p", 0.084, 0.3275, 0], ["H", "8p", 0.2064, 0.1639, 0], ["Cd", "2a", 0, 0, 0], ["C", "4g", 0.4371, 0, 0], ["C", "8p", 0.1252, 0.4048, 0], ["C", "8p", 0.2429, 0.4085, 0], ["Br", "4j", 0, 0.1617, 0.5]], "relaxed_in": "r²SCAN+rVV10", "starting_structure": "a measured one from the Crystallography Open Database"}, "ground_state": {"method": "r²SCAN+rVV10", "program": "dft", "energy_above_hull_meV_per_atom": 193, "band_gap_eV": 2.27, "magnetic_order": "none"}, "notes_on_the_results": {"notes": ["The gap with spin–orbit coupling is HSE06's, less the 0.04 eV that the coupling takes from the gap in r²SCAN on this structure."]}, "run_times": {"this_property": ["HSE06 single point with band energies (23 atoms, 32 k-points, bands at 3 k-points): 15 s on 16 vCPUs (AMD EPYC).", "r²SCAN single point, 2 runs (23 atoms): 7 s (40 k-points) and 19 s (150 k-points) on 4 vCPUs (AMD EPYC).", "r²SCAN single point with band energies (23 atoms, 40 k-points, bands at 47 k-points): 9 s on 16 vCPUs (AMD EPYC).", "r²SCAN single point with band energies, 2 runs (23 atoms, 40 k-points): 10 s (bands at 7 k-points) and 11 s (bands at 21 k-points) on 4 vCPUs (AMD EPYC).", "r²SCAN+SOC single point with band energies (23 atoms, 40 k-points, with a search for the band edges over many further k-points): 9 s on 16 vCPUs (AMD EPYC).", "Together these used 12 vCPU-minutes.", "Of these, the runs added for a study of the band edges with spin–orbit coupling (methods run: r²SCAN, r²SCAN+SOC) used 7.9 vCPU-minutes.", "A calculation may also rest on runs that weren't added for it."]}}